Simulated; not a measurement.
{"formula": "Zr4GaSb", "space_group": "P4/mcc", "property": "Mössbauer parameters", "of": {"nucleus": "121Sb"}, "method": {"name": "r²SCAN", "program": "dft", "known_error": "In our tests its isomer shifts missed 16 measured ones by 0.5 mm/s on average, and its quadrupole couplings missed 83 measured ones of various elements, three of them Sb's, by 10% in the median."}, "notes": ["The parameters are for atoms at rest. Velocities are for the γ ray of 37.13 keV. The coupling is eQVzz, for the ground level's tabulated quadrupole moment Q of −543 mb (Stone, IAEA, INDC(NDS)-0833, 2021).", "The isomer shift is against InSb, from the density at the nucleus by a straight line that is fitted to the measured shifts of 16 sites. In our tests that line put InSb itself at +0.47 mm/s, and not at zero. How well it ranks similar crystals hasn't been tested.", "Spin–orbit coupling is left out, which can move the gradients at and beside Sb. In our tests it moved some heavy elements' by next to nothing, and Bi's in Bi₂Se₃ by over half."], "values": {"sites": {"Sb": {"isomer_shift_mm_per_s": 1.48, "quadrupole_coupling_mm_per_s": -11.66, "Vzz_1e21_V_per_m2": 26.6, "asymmetry": 0, "Vzz_axis": "along c (towards a neighbouring Sb)"}}}, "structure": {"cell": {"a": 6.777, "c": 5.635}, "sites": [["Zr", "8m", 0.1445, 0.3386, 0], ["Ga", "2a", 0, 0, 0.25], ["Sb", "2c", 0.5, 0.5, 0.25]], "relaxed_in": "r²SCAN", "starting_structure": "a calculated one from the Alexandria database"}, "ground_state": {"method": "r²SCAN", "program": "dft", "energy_above_hull_meV_per_atom": 81, "magnetic_order": "none"}, "notes_on_the_results": {"notes": ["By Löwdin's projections, Sb's valence shell holds 1.47 s and 3.63 p electrons, of which the p orbital along the axis of Vzz holds 1.00 electrons, and the two across it 1.31 each on average. These counts move charge from anions to cations, so they compare only between sites with like neighbours, and to about 0.03 electron. In our tests such counts followed large changes of a gradient, but not always those of about 10%. In a few test crystals an s electron was worth about −19 mm/s of shift, and a p electron +1."]}, "run_times": {"this_property": ["r²SCAN single point with electric field gradients (12 atoms, 700 k-points): 15 s on 16 vCPUs (Intel Xeon).", "r²SCAN single point with electric field gradients (12 atoms, 360 k-points): 32 s on 4 vCPUs (Intel Xeon).", "r²SCAN single point (12 atoms, 360 k-points): 59 s on 4 vCPUs (Intel Xeon).", "Together these used 10 vCPU-minutes."]}}